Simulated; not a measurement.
{"formula": "ErZn3", "space_group": "Pnma", "property": "plasma frequency and Fermi velocity", "method": {"name": "r²SCAN", "program": "Our DFT code and BoltzTraP2 26.3.1", "known_error": "In our tests on 28 metals, its plasma frequencies missed the measured ones by 13% in the median and were mostly too high, most of all in the magnets Fe and FeSn, at 1.7 and 2.6 times the measured."}, "notes": ["BoltzTraP2 interpolated the bands from 865 irreducible k-points. The sums over the Fermi surface are at 300 K, without spin–orbit coupling. The plasma frequency is Drude's, unscreened. All electrons are taken to have one mean free path λ, which isn't calculated. Correlations that make electrons heavier are left out.", "The remaining notes are on the crystal's structure and ground state.", "Er is calculated as trivalent, with its 4f electrons held in the core, so their moment and levels are left out. Its PAW file is pslibrary's, regenerated with an added f projector that was set by agreement with VASP."], "caution": "The crystal's structure or ground state is in some doubt; see the notes after the results.", "structure": {"cell": {"a": 6.614, "b": 4.288, "c": 9.893}, "sites": [["Er", "4c", 0.2194, 0.25, 0.1624], ["Zn", "4c", 0.0828, 0.25, 0.853], ["Zn", "4c", 0.2806, 0.25, 0.4569], ["Zn", "4c", 0.4621, 0.25, 0.8958]], "relaxed_in": "r²SCAN", "starting_structure": "a calculated one from the Materials Project"}, "values": {"plasma_frequency_eV": 3.87, "rms_fermi_velocity_1e5_m_per_s": 5.05, "resistivity_times_mean_free_path_1e-16_ohm_m2": 17.5, "lowest_plasma_frequency_eV": 3.26, "highest_plasma_frequency_eV": 4.44, "resistivity_times_mean_free_path_along_best_axis_1e-16_ohm_m2": 13.3, "resistivity_times_mean_free_path_along_worst_axis_1e-16_ohm_m2": 25.5}, "ground_state": {"method": "r²SCAN", "program": "our DFT code", "energy_above_hull_meV_per_atom": 0, "magnetic_order_without_4f_moments": "none"}, "notes_on_the_results": {"notes": ["The plasma frequency is 4.44 eV along b, 3.83 along a and 3.26 along c, with a root mean square of 3.87. On their own k-mesh, these sums have 0.39 states per eV and atom at the Fermi level.", "The resistivity times λ is 13.3 × 10⁻¹⁶ Ω m² along b, 17.6 along a and 25.5 along c, with a harmonic mean of 17.5.", "The remaining notes are on the crystal's structure and ground state.", "Learned potentials relaxed some other structures of this formula and put them higher, and DFT didn't calculate them, so one may still be lower."]}, "run_times": {"this_property": ["Our DFT code, r²SCAN single point with band energies, 7 runs (16 atoms, 168 k-points): from 14 s (bands at 64 k-points) to 44 s (bands at 865 k-points) on 16 vCPUs (AMD EPYC), summing to 3.3 min.", "BoltzTraP2, band interpolation and Boltzmann transport, 4 runs (16 atoms, 8 bands): from 4 s (64 irreducible k-points) to 9 s (865 irreducible k-points) on 4 vCPUs (AMD EPYC), summing to 24 s.", "Together these used 55 vCPU-minutes."]}}